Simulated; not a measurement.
{"formula": "MnZr4S8", "space_group": "R-3m", "property": "relaxed structure and formation energy", "method": {"name": "r²SCAN", "program": "dft", "known_error": "On magnetic metals in our tests, it missed measured formation enthalpies by 0.08 eV per atom and volumes by 2% on average. Its competing phases and elements may have used any of our builds. Put on one zero, their energies agreed within 0.13 meV per atom in nine of ten, but about one magnetic run in fifty ended in another state."}, "notes": ["A learned potential took the relaxation's first steps, and DFT finished it. No distortion of lower symmetry was looked for, except any that an order of spins or orbitals brings, so the crystal may be unstable against one.", "The hull is built from a list of measured and predicted phases of these elements, in the same method. Most of those were relaxed by a learned potential and then loosely by DFT, which in a few left the potential's cell as it was.", "In our tests the cohesive energies of 22 transition metals missed by 0.4 eV per atom on average, and a compound carries its elements' errors in proportion.", "The states at the Fermi level are averaged over about 0.1 eV.", "A label such as Zr1 counts that element's sites, in the structure's order.", "The formation energy is relative to antiferromagnetic δ-Mn (lower in r²SCAN than its usual form), ω-Zr (lower in r²SCAN than its usual form) and orthorhombic S₈.", "Our list of phases has no other structure of this formula, so none was compared.", "Without a U, r²SCAN can turn an insulating sulfide or selenide with moments into a metal, as r²SCAN did GaV₄S₈ in our tests, though most such metals had no gap in HSE06 either.", "r²SCAN can give a metal moments that are too large, or that the real one lacks, and can choose the wrong order."], "structure": {"cell": {"a": 7.28, "c": 18.226}, "sites": [["Mn", "3a", 0, 0, 0], ["Zr", "3b", 0, 0, 0.5], ["Zr", "9d", 0.5, 0, 0.5], ["S", "6c", 0, 0, 0.2467], ["S", "18h", 0.1663, 0.8337, 0.0833]], "relaxed_in": "r²SCAN", "before_relaxation": {"source": "a calculated one from the Alexandria database", "space_group": "R-3m", "cell": {"a": 7.27, "c": 18.305}, "sites": [["Mn", "3a", 0, 0, 0], ["Zr", "3b", 0, 0, 0.5], ["Zr", "9d", 0.5, 0, 0.5], ["S", "6c", 0, 0, 0.2474], ["S", "18h", 0.1664, 0.8336, 0.0824]]}}, "values": {"formation_energy_eV_per_atom": -1.694, "energy_above_hull_meV_per_atom": 26, "cohesive_energy_eV_per_atom": 5.51, "band_gap_eV": 0.0, "states_at_fermi_level_per_eV_per_atom": 0.32, "unenhanced_sommerfeld_coefficient_mJ_per_K2_per_mol_of_atoms": 0.75, "density_g_per_cm3": 4.03, "volume_Å3_per_atom": 21.45, "magnetic_order": "antiferromagnetic", "kind_of_order_is_decided_in_this_method": true, "net_moment_μB_per_formula_unit": 0.0, "dimensions_of_bonding": 3, "is_polar": false, "nearest_neighbours_Å": {"Zr–S": 2.56, "Mn–S": 2.59}, "neighbours": {"Mn": "6 S at 2.59 Å [MnS₆ octahedron]", "Zr1": "6 S at 2.60 Å [ZrS₆ octahedron]", "Zr2": "6 S (2 at 2.56 and 4 at 2.59 Å) [ZrS₆ octahedron]", "S1": "3 Zr at 2.56 Å", "S2": "1 Mn at 2.59 Å and 3 Zr (2 at 2.59 and 1 at 2.60 Å)"}, "shortest_distances_of_other_pairs_Å": {"Zr–Zr": 3.64, "Mn–Zr": 3.69}, "lowest_mixture_of_other_formulas": [{"formula": "Zr5S8", "space_group": "R-3m", "share_of_atoms": 0.5, "formation_energy_eV_per_atom": -1.854, "structure_is_by_analogy": true}, {"formula": "ZrS2", "space_group": "P-3m1", "share_of_atoms": 0.346, "formation_energy_eV_per_atom": -1.793, "structure_is_from": "the Materials Project"}, {"formula": "MnS", "space_group": "F-43m", "share_of_atoms": 0.154, "formation_energy_eV_per_atom": -1.12, "structure_is_from": "the Materials Project"}], "energy_above_that_mixture_meV_per_atom": 26}, "notes_on_the_results": {"notes": ["Through its 6 S, Mn shares edges with 6 Zr, and corners with 6 Zr. Through its 6 S, Zr1 shares edges with 6 Zr, and corners with 6 Mn. Through its 6 S, Zr2 shares edges with 2 Mn and 6 Zr.", "The MnS in the mixture lies 45 meV per atom below its usual form, which is in space group Fm-3m (COD 9008675).", "The relaxed crystal is itself among the listed phases, one from Alexandria."]}, "run_times": {"relaxation_and_ground_state": ["The learned potential PET-OMat, first guess at the structure, which DFT may not use (13 atoms): 6 s on 4 vCPUs (AMD EPYC).", "r²SCAN single point, 4 runs (13 atoms, spin-polarised): from 13 s to 21 s (both of those: 4×4×4 k-mesh, light settings) on 4 vCPUs (Intel Xeon), summing to 70 s.", "r²SCAN single point, 7 runs (spin-polarised): from 6 s (13 atoms, 196 k-points, light settings) to 80 s (26 atoms, 192 k-points) on 16 vCPUs (Intel Xeon), summing to 3.1 min.", "r²SCAN relaxation, 3 runs (13 atoms, spin-polarised): from 7 s (162 k-points, 5 steps) to 34 s (7×7×7 k-mesh, 3 steps) on 16 vCPUs, summing to 52 s.", "r²SCAN single point (26 atoms, 192 k-points, spin-polarised): 4.5 min on 32 vCPUs (Intel Xeon).", "r²SCAN single point with band energies (26 atoms, 192 k-points, bands at 149 k-points, spin-polarised): 2.7 min on 16 vCPUs (Intel Xeon).", "Together these used 4.3 vCPU-hours."]}}